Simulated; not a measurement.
{"step": "Co(CH2CHCH2)(CO)3* → Co(CH2CHCH)(CO)3* + H*", "covered_by": "H*, 24 in the cell, or 15.4 a nm²", "face": "CoSi(100)", "about": "Part of a network of reactions for the thermal atomic layer deposition of CoSi on itself. The slab was cut from the crystal at rev-vdW-DF2's lattice (a = 4.419 Å), and is 7.5 Å thick, with its lowest 50% of atoms held and Co and Si outermost. In rev-vdW-DF2 it had the lowest surface energy, by only 1 to 3%, of 29 endings of 6 low-index faces that aren't polar, each in its smallest cell, at chemical potentials midway between those of the film's equilibria with its two neighbouring solids. In rev-vdW-DF2's tests of this slab with Cl, CO and an adatom, a finer k-mesh than the energies' moved an energy of adsorption by up to 0.008 eV (0.5%), a wider cell (where the site was the same) by 0.005 eV (0.3%), and more held layers by 0.01 eV (0.7%), where the percentages are of those energies' mean size. The clean slab has no moment in rev-vdW-DF2, but r²SCAN+rVV10 has a magnetic state that is 20 meV an atom lower, which isn't used.", "method": "Plane-wave PAW DFT in our DFT code. rev-vdW-DF2 made the structures and vibrations, from starts that learned potentials proposed, and r²SCAN+rVV10, optB88-vdW and RPBE are single points on those structures. optB88-vdW is close kin to rev-vdW-DF2, so their agreement shows little. RPBE has no dispersion, so it binds large fragments too weakly, to the slab and to each other. A star marks what is adsorbed. Energies are electronic, with no zero-point energy unless they say so. PET-MAD ran with D3 dispersion. The slab is Co64Si64, with its lowest 64 atoms held, in a cell of 1.56 nm² by 27.5 Å, with a dipole correction. Its k-mesh is 2×2 shifted for structures and 2×2 shifted for energies, which are extrapolated from a Gaussian smearing of 0.2 eV. Each energy had a search for lower electronic states. rev-vdW-DF2's also tested for a magnet, and the other methods have spin only where it found one. In a bond or a structure the slab's atoms are marked (s) and the layer's (l), and z is from the slab's highest atom under the layer alone. Atoms count as bonded within 1.22 times the sum of their covalent radii plus 0.1 Å, and hollows of different stacking aren't told apart. Wavenumbers are with the slab held still, so by the reduced mass the stretch of a bond to one of its atoms is too low, by up to about half where that atom is much the lighter. The layer is held still too, so the stretch of a heavy atom's bond to one of its light atoms can be several times too low. The layer's copies are spectators, and whatever the equation names is added to them. Every structure has that same count, which stay whole on the slab but are arranged anew, and its energy is taken against the layer alone, as its own search arranged it, which needn't be the lowest way. What is added can squeeze the spectators into the rest of a small cell, which can cost more than on a wide face at this coverage. Only a metal atom that is added, bare or in a complex, may bond to spectators, and not if one of its ligands is their like. Any other bond to one counts as another species, and so as another step. Whether such a layer would form, or last at a process's temperature, isn't tested here. Each reactant and product is at its lowest found, in a cell of its own with the whole layer. But Co(CH2CHCH2)(CO)3* was sought by landing the free molecule, so a lower form may lie behind a barrier. A path may pass through such a form, and the values still count from the given one.", "the_layer_alone_in_rev-vdW-DF2": {"copies_by_their_bonds": {"H to 1 Co and 1 Si": 24}}, "search": "The learned potential PET-MAD began 18 scans and 40 guesses with the bonds half made, tried tops in 64 further arrangements of the spectators, and refined the lowest. A further search put DFT's top on the clean face among the spectators. DFT tried only the lowest few paths, and a lower one may exist. Moves between sites, of the spectators too, are taken to be faster than the step.", "known_errors": ["Against 15 barriers of small molecules on Ru, Rh, Ir and NiAl, derived from measurements (three are those of functionals that match molecular beams, one of them RPBE), the mean absolute error was 0.41 eV (46% of the mean size) in rev-vdW-DF2, 0.50 (55%) in r²SCAN+rVV10, 0.35 (39%) in optB88-vdW and 0.16 (18%) in RPBE. On average rev-vdW-DF2 put the 7 from the gas 0.56 eV (77%) too low, the 5 splittings on the surface 0.29 eV (31%) too low and the 3 recombinations 0.28 eV (22%) too high. In rev-vdW-DF2, 29 differences between them of over 0.2 eV (0.87 on average) were 58% off, and 86% had the right sign. So rev-vdW-DF2 missed our pass mark (0.2 eV and 25%, with differences under 50% off and 85% right in sign). RPBE met it. Trends between faces are barely tested. No measured case had a halogen, a precursor or a large ligand, or was on Mo or a silicide.", "In all 26 whole reactions that were checked against tabulated enthalpies (of metal halides, carbonyls and RuO₄), all four methods put the way from the gaseous precursor to the film too far uphill, by a mean 1.6 to 1.9 eV a molecule (47% to 57% of the mean size). Their spread doesn't show this error, and how it's shared among the steps is unknown.", "That check is of clean faces. Among spectators only two values were checked, water's binding among O on Ru and CO's barrier to burning among O on Rh (with 0.44 of a layer, against the measured 0.5), and the mean absolute error was 0.18 eV (20% of the mean size) in rev-vdW-DF2, 0.33 (37%) in r²SCAN+rVV10, 0.18 (21%) in optB88-vdW and 0.27 (30%) in RPBE. These are too few for a pass.", "A lower arrangement may exist. A fragment that is no step's reactant has seldom had such a start.", "Of 161 random states and tops on covered faces, a search twice as long from another seed found one lower by over 0.1 eV for 29 (18%), by 1.12 eV at most, and only a higher one for 25. It found one for 1 of the 2 that had none.", "In 14 random cases with no spin in the narrower cells, VASP's r²SCAN+rVV10 gave the saddles' heights over their two ends within 0.008 eV of this program's on average (1.0% of their mean size), and 0.04 eV at worst."], "outcome": "The top is a saddle that was converged on DFT's forces, with a negative curvature along its mode. DFT relaxations from its two sides gave the structures before and after it. Those could stop at 0.05 eV/Å, so either may be a shelf and no true minimum.", "top_above_the_reactants_eV": {"covered": {"rev-vdW-DF2": 0.74, "r²SCAN+rVV10": 0.69, "optB88-vdW": 0.81, "RPBE": 0.72, "range": "0.12 eV, 16% of their mean size (0.12 eV without RPBE)"}, "clean": {"rev-vdW-DF2": 0.55, "r²SCAN+rVV10": 0.59, "optB88-vdW": 0.54, "RPBE": 0.28}}, "top_above_the_free_molecule_eV": {"covered": {"rev-vdW-DF2": -0.06, "r²SCAN+rVV10": -0.29, "optB88-vdW": 0.06, "RPBE": 1.83, "range": "2.12 eV, 379% of their mean size (0.35 eV without RPBE)", "signs": "differ"}, "clean": {"rev-vdW-DF2": -1.46, "r²SCAN+rVV10": -1.76, "optB88-vdW": -1.4, "RPBE": 0.11}}, "rise_of_the_top_from_the_clean_face_eV": {"rev-vdW-DF2": 1.4, "r²SCAN+rVV10": 1.46, "optB88-vdW": 1.46, "RPBE": 1.72, "range": "0.32 eV, 21% of their mean size (0.06 eV without RPBE)", "signs": "agree"}, "entrance": "PET-MAD pressed the molecule through the layer onto the slab and lifted it off in several ways, and DFT relaxed only the highest point of the lowest one or two, with the height of its centre held and springs that keep its bonds from stretching far, which can raise it. A point whose layer then moved by over 0.8 Å is passed over, so the easiest way in may be lower. It lay 1.9 Å from the slab, and at 0.07 eV against the free molecule in rev-vdW-DF2. So no clear barrier over the gas was seen, but the potential may hide one further in. The layer moved by up to 0.5 Å in that relaxation, so a point further in may lie higher.", "rates": {"about": "By transition-state theory, at kT/h over the highest in free energy of the top and the two sides, with no tunnelling, diffusion or count of equivalent paths. Where two fragments meet, a constant is per site, and is to be multiplied by both coverages. The adsorbate's atoms vibrate harmonically on a rigid slab, with imaginary modes and those under 50 cm⁻¹ raised to that, which understates the entropy of what is loosely bound. They leave out the layer's own vibrations and the entropy of its arrangements. The products apart have no energy here, so no rise to them is counted.", "°C": [200, 300, 400], "forward": {"rev-vdW-DF2_zero_point_change_to_the_top_eV": -0.12, "rev-vdW-DF2_prefactor_over_the_top_at_300_°C_per_s": "1.4e+13", "log10_rate_constant_per_s": {"rev-vdW-DF2": [6.5, 7.7, 8.6], "r²SCAN+rVV10": [7.0, 8.1, 8.9], "optB88-vdW": [5.8, 7.1, 8.1], "RPBE": [6.7, 7.9, 8.7], "range": [1.2, 1.0, 0.8], "range_without_RPBE": [1.2, 1.0, 0.8]}}, "from_the_gas": {"about": "Of an ideal gas that is trapped at every collision, and then either leaves or takes this step, on 15 sites a nm². It assumes a free way to where the path begins, which may be a ready hole in the layer, so the real chance may be orders of magnitude lower.", "collisions_per_site_and_s_at_10_Pa": [6000.0, 5400.0, 5000.0], "log10_chance_per_collision_if_the_way_in_is_free": {"rev-vdW-DF2": [-4.8, -4.9, -5.0], "r²SCAN+rVV10": [-2.3, -2.9, -3.3], "optB88-vdW": [-6.0, -6.0, -5.9], "RPBE": [-24.9, -21.6, -19.2], "range": [22.6, 18.7, 15.9], "range_without_RPBE": [3.7, 3.1, 2.6]}}}, "in_rev-vdW-DF2": {"apart": {"Co(CH2CHCH2)(CO)3*": "Co to 1 Co and 1 Si; C to 1 Co (×2)", "H*": "H to 1 Co and 1 Si"}, "along_the_path": {"before": {"eV_against_the_top_on_the_structures_mesh": -0.75, "parting_C2–H4_Å": 1.11, "bonded": "Co to 1 Co and 1 Si; C to 1 Co (×2)"}, "top": {"eV_against_the_top_on_the_structures_mesh": 0.0, "parting_C2–H4_Å": 1.47, "bonded": "Co to 1 Co and 1 Si; C to 1 Co and 1 Si; H to 1 Co; C to 1 Co"}, "after": {"eV_against_the_top_on_the_structures_mesh": -0.32, "parting_C2–H4_Å": 2.39, "bonded": "Co to 1 Co and 1 Si; C to 1 Co and 1 Si; H to 1 Co and 1 Si; C to 1 Co"}}, "at_the_top": {"bonds_to_the_slab_Å": {"Co1–Si(s)": [2.56], "Co1–Co(s)": [2.68], "C2–Co(s)": [2.02], "C2–Si(s)": [2.18], "H4–Co(s)": [1.52], "C10–Co(s)": [1.8]}, "own_bonds_Å": {"Co1–C5": 2.01, "C2–C5": 1.45, "Co1–C7": 2.07, "C5–C7": 1.41, "Co1–C10": 2.15, "C10–O11": 1.18, "Co1–C12": 1.78, "C12–O13": 1.16, "Co1–C14": 1.75, "C14–O15": 1.15}, "bader_charge_e": -0.63, "bader_charges_e": {"Co1": 0.58, "C2": -0.45, "C5": -0.07, "C7": -0.13, "C10": 0.74, "O11": -1.13, "C12": 0.92, "O13": -1.12, "C14": 0.99, "O15": -1.1}, "work_function_eV": {"the_layer_alone": 4.58, "with_it": 4.43}, "wavenumbers_cm-1": "527i 32 53 63 74 89 98 121 135 150 211 237 285 344 373 398 411 424 442 447 463 502 516 525 556 597 618 767 878 926 959 1011 1094 1199 1264 1374 1463 1810 1884 1965 2028 2975 3026 3037 3120", "to_the_nearest_spectators_Å": ["H9–H(l) 1.98", "O11–H(l) 2.37", "O13–H(l) 2.43"], "structure_Å": "Co1 0.00 0.00 2.43; C2 -1.77 1.60 1.75; H3 -2.74 1.14 2.00; H4 -2.16 2.98 1.47; C5 -0.93 1.72 2.92; H6 -1.41 1.65 3.89; C7 0.46 1.98 2.83; H8 1.03 2.17 3.74; H9 0.88 2.40 1.91; C10 2.02 -0.18 1.73; O11 2.95 -0.09 2.45; C12 -1.14 -1.35 2.65; O13 -1.87 -2.12 3.10; C14 0.67 -0.42 3.99; O15 1.09 -0.68 5.03; Si(s) -0.89 0.50 0.08; Co(s) 1.27 -0.39 0.10; Co(s) -1.84 2.65 0.02; H(l) -0.19 2.88 0.31; H(l) 4.27 -0.52 0.53; H(l) -2.83 -3.16 1.11"}}, "notes": ["In RPBE the reactant lies above the free molecule at this structure, so barriers and rates from that state mean little there."], "doubts": ["Some of these results are doubtful; see the notes after them."], "notes_on_the_results": {"doubts": ["In rev-vdW-DF2 1 of 5 starts of Co(CH2CHCH2)(CO)3* didn't stay as they were. The lowest of those bonded to a spectator, or changed or pushed off one, 0.06 eV below the given state, which may be short-lived.", "Co(CH2CHCH2)(CO)3* on the clean face has a moment, but r²SCAN+rVV10 would make the whole slab a magnet. So that method ran without spin, and its energy includes rev-vdW-DF2's change with spin, of -0.00 eV.", "In rev-vdW-DF2 2 of 6 starts of Co(CH2CHCH2)(CO)3* on the clean face didn't stay as they were. The lowest of those became Co(CH2CHCH2)(CO)2* + CO*, 0.00 eV below the given state, which may be short-lived.", "The clean face's top has a moment, but r²SCAN+rVV10 would make the whole slab a magnet. So that method ran without spin, and its energy includes rev-vdW-DF2's change with spin, of -0.00 eV."]}, "run_times": ["a search for a fragment's layers with the learned potential PET-MAD (165 atoms): 6,448 s on 16 vCPUs (Intel Xeon).", "anneals by molecular dynamics, and relaxations with a learned potential, and not DFT (152 atoms): 93 s on one shared H100.", "relaxations with a learned potential, and not DFT (152 atoms): 2 s on one shared H100.", "rev-vdW-DF2 relaxation of a slab in our DFT code, 4 runs (152 atoms): 98 to 201 s each on 16 vCPUs (AMD EPYC).", "rev-vdW-DF2 single point on a slab in our DFT code, with a search for lower electronic states, 4 runs (152 to 167 atoms): 54 to 2,158 s each on 16 vCPUs (AMD EPYC, Intel Xeon).", "a search for a fragment's poses with the learned potential PET-MAD (143 atoms): 3,067 s on 16 vCPUs (AMD EPYC).", "a search for a step's saddles with the learned potential PET-MAD, 3 runs (143 to 167 atoms): 1,291 to 4,740 s each on 16 vCPUs (AMD EPYC, Intel Xeon).", "a search for a fragment's poses among spectators with the learned potential PET-MAD (167 atoms): 1,666 s on 16 vCPUs (AMD EPYC).", "rev-vdW-DF2 search for a saddle and its ends in our DFT code, with the learned potential PET-MAD choosing the steps, 2 runs (167 atoms): 1,510 to 3,531 s each on 16 vCPUs (AMD EPYC, Intel Xeon).", "r²SCAN+rVV10 single point on a slab in our DFT code, with a search for lower electronic states, 2 runs (152 to 167 atoms): 301 to 1,040 s each on 16 vCPUs (AMD EPYC, Intel Xeon).", "optB88-vdW single point on a slab in our DFT code, with a search for lower electronic states, 2 runs (152 to 167 atoms): 184 to 256 s each on 16 vCPUs (Intel Xeon).", "RPBE single point on a slab in our DFT code, with a search for lower electronic states, 2 runs (152 to 167 atoms): 73 to 128 s each on 16 vCPUs (Intel Xeon).", "rev-vdW-DF2 force constants of an adsorbate by finite differences in our DFT code, 3 runs (167 atoms): 1,452 to 1,535 s each on 16 vCPUs (Intel Xeon)."]}